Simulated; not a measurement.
{"formula": "LaCo4", "space_group": "I4/mmm", "property": "magnetic ground state among collinear orders", "method": {"name": "r²SCAN", "program": "dft", "known_error": "On metals of V to Ni other than oxides and halides in our tests, it told rightly whether a magnet has a net moment or is an antiferromagnet in 82 of 96, made strong magnets' net moments 14% too large on average, and gave moments to 13 of 22 that have no magnetic order. Its competing phases and elements may have used any of our builds. Put on one zero, their energies agreed within 0.13 meV per atom in nine of ten, but about one magnetic run in fifty ended in another state."}, "notes": ["The moments are spins alone, and a site's is that within a sphere whose radius is about 0.4 of its atom's shortest bond.", "A label such as Co1 counts that element's sites, in the structure's order.", "Moments that are too large can reverse the polarisation's sign, as they do in iron.", "r²SCAN puts the magnetic metals Cr, Fe and Co too low in energy beside many of their compounds, so one that has been made can seem unstable, most of all where that element is among its competing phases.", "In our tests r²SCAN made most magnetic metals' net moments too large, a few by over half. A weak moment can be several times too large, and even a large one may not be real."], "caution": "Some of these results are doubtful; see the notes after them.", "values": {"magnetic_order": "ferromagnetic", "kind_of_order_is_decided_in_this_method": true, "net_moment_μB_per_formula_unit": 6.65, "magnetisation_T": 0.97, "site_moments_μB": {"La": -0.23, "Co1": 1.96, "Co2": 1.9}, "spin_polarisation_at_fermi_level_percent": -50, "list_of_orders": [{"order": "parallel spins", "energy_meV_per_magnetic_atom": 0}, {"order": "spins opposed in none of the Co1–Co2 pairs at 2.34 Å, all of the Co2–Co2 pairs at 2.52 Å and all of the Co1–Co1 pairs at 4.88 Å", "energy_meV_per_magnetic_atom": 55}, {"order": "spins opposed in 1/4 of the Co1–Co2 pairs at 2.34 Å, none of the Co2–Co2 pairs at 2.52 Å and none of the Co1–Co1 pairs at 4.88 Å", "energy_meV_per_magnetic_atom": 143}]}, "structure": {"cell": {"a": 4.045, "c": 9.76}, "sites": [["La", "2a", 0, 0, 0], ["Co", "4d", 0, 0.5, 0.25], ["Co", "4e", 0, 0, 0.3707]], "relaxed_in": "r²SCAN", "starting_structure": "a calculated one from the Alexandria database"}, "ground_state": {"method": "r²SCAN", "program": "dft", "energy_above_hull_meV_per_atom": 87}, "notes_on_the_results": {"notes": ["By their coarse meshes of k-points, the list's energies can be several meV off.", "The polarisation is averaged over about 0.1 eV, and is negative since it favours the minority spin.", "This is the lowest state found from 18 collinear starts. The list's distances and energies, per Co, are from rougher runs with fewer k-points, on the structure relaxed from parallel spins. With the two compared states relaxed and with the full k-points, the best other state lies 46 meV per Co higher. The list leaves out further states, from +145 up."]}}